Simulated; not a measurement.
{"series": "Selective deposition: PCl₃ [phosphorus trichloride] on each surface", "what_changes": "the surface", "about": "These values are gathered from the members' own records, and the series may have further members that aren't given here. A pair of members is compared in the methods that have both. The methods disagree on it if two put it in opposite orders, each by more than any stated margin, and it's otherwise too close to tell if one is within that margin. Signs are counted likewise. A percentage is null where the mean size is within the margin. Agreement between methods doesn't show that they're right.", "quantities": [{"quantity": "the whole molecule's adsorption energy, in eV", "methods_and_checks": ["Plane-wave PAW DFT on slabs in the DFT code. Learned potentials proposed the structures, r²SCAN+rVV10 converged them, and any other method is a single point on those. Energies have no zero-point terms. The fastest of the searched reactions is taken for each member, by transition-state theory at 250 °C and 10 Pa, so its sort can change along the series. No rate can exceed the gas's collisions with a site. A star marks what is bound to the surface, and an amorphous face is one small patch, whose sites may not be typical. A product can fall back until its by-product leaves, or until a further step uses it up, which is assumed to take a second. An H atom that splits off an arriving molecule on a metal is assumed not to return. This method's transition states missed our check against measurements: r²SCAN+rVV10 put 18 of 19, mostly of small molecules on silicon and metals, lower against the gas than experiments do, and was off by 0.38 eV on average (76% of their mean size, or 3.7 decades in a rate at 250 °C), and rev-vdW-DF2 by 0.30 eV (59%). A second check judged r²SCAN+rVV10's mean errors by pass marks that we fixed beforehand. Its measurements are mostly of small molecules, and its desorptions mostly of weakly bound ones, near 200 K. The 55 free-energy barriers to desorption from metals were 22% off, mostly too high, which passes, but is no better than guessing one value for all (rev-vdW-DF2 was 30% off, mostly too low, and misses). Without Au and Ag r²SCAN+rVV10's error is 32%, which would miss. The 31 on bare oxides and graphite were 18% off, which passes (rev-vdW-DF2 was 29% off, and misses). The 20 prefactors of desorption were 1.5 decades off, mostly too high, which only just passes, but is no better than guessing one value for all. The 16 free-energy barriers to a first reaction on metals were 26% off, mostly too low, which misses (rev-vdW-DF2 was 26% off, mostly too low, and misses). The 14 free-energy barriers to a layer's decomposition on metals were 51% off, mostly too high, which misses, and is no better than guessing one value for all (rev-vdW-DF2 was 50% off, and misses). The worst was four times too high, in a perfect layer that left its fragments no free site, and 3 more layers gave no value. The 10 chances that a precursor reacts at a collision were 4.2 decades off, too high in 8, which misses, and is no better than guessing one value for all (rev-vdW-DF2 was 4.0 decades off, too high in 8, and misses). About half of those references are our estimates from the dose that saturates a face, whereas the calculation is for its best site. The 12 chances that H₂ or CH₄ reacts at a collision with a metal were 1.6 decades off, too high in 12, which passes (rev-vdW-DF2 was 1.0 decades off, too high in 10, and passes). The 43 full layers' densities were 27% off, which misses. On metals the outcome was right for 42 of 43 molecules that react on heating, and 18 of 27 that leave whole, which misses. Another 5 of its slowest cases hadn't ended. No rate was checked for a precursor of Mo, Ru or Hf, on a native oxide, or for any precursor on a layer. These are calculated steps on ideal slabs, and no forecast of whether or where a film grows, even where the methods agree. A rule that we built on such steps called 22 of 50 published cases of selective deposition rightly (44%), where always saying “no selectivity” gets 25."], "members": [{"member": "Ge(100)-(2×1), with one H on each dimer atom", "note": "Our H-terminated Ge(100) is taken to keep all its H, but a dimer's loss of H₂ costs only 1.3 eV on average in r²SCAN+rVV10. So a hot face has some bare dimers, whose reactions are left out, and can outweigh those that are given.", "r²SCAN+rVV10": -0.34, "rev-vdW-DF2": -0.28, "optB88-vdW": -0.41, "HSE06-D3(BJ)": -0.47, "ωB97M-V": -0.42}, {"member": "Si(100)-(2×1), with one Cl on each dimer atom", "r²SCAN+rVV10": -0.29, "rev-vdW-DF2": -0.27, "optB88-vdW": -0.39, "HSE06-D3(BJ)": -0.36, "ωB97M-V": -0.34}, {"member": "Si(100)-(2×1), with one H on each dimer atom", "note": "Our H-terminated Si(100) is taken to keep all its H, but a dimer's loss of H₂ costs only 2.2 eV on average in r²SCAN+rVV10. So a hot face has some bare dimers, whose reactions are left out, and can outweigh those that are given.", "r²SCAN+rVV10": -0.32, "rev-vdW-DF2": -0.32, "optB88-vdW": -0.43, "HSE06-D3(BJ)": -0.47, "ωB97M-V": -0.39}, {"member": "Si(110), with one H on each top Si atom", "r²SCAN+rVV10": -0.3, "rev-vdW-DF2": -0.3, "optB88-vdW": -0.4, "HSE06-D3(BJ)": -0.42, "ωB97M-V": -0.36}, {"member": "Si₀.₅Ge₀.₅(100)-(2×1), with one Cl on each dimer atom", "r²SCAN+rVV10": -0.31, "rev-vdW-DF2": -0.28, "optB88-vdW": -0.4, "HSE06-D3(BJ)": -0.38, "ωB97M-V": -0.35}, {"member": "Si₀.₅Ge₀.₅(100)-(2×1), with one H on each dimer atom", "note": "Our H-terminated SiGe(100) is taken to keep all its H, but a dimer's loss of H₂ costs only 1.7 eV on average in r²SCAN+rVV10. So a hot face has some bare dimers, whose reactions are left out, and can outweigh those that are given.", "r²SCAN+rVV10": -0.33, "rev-vdW-DF2": -0.32, "optB88-vdW": -0.44, "HSE06-D3(BJ)": -0.49, "ωB97M-V": -0.41}, {"member": "amorphous Al₂O₃ with 7.2 OH per nm²", "note": "One of the face's protons moved to, or well towards, another atom under the bound molecule. The binding includes that, and no barrier to it was searched for.", "r²SCAN+rVV10": -0.79, "rev-vdW-DF2": -0.68, "optB88-vdW": -0.84, "HSE06-D3(BJ)": -0.9, "ωB97M-V": -0.77}, {"member": "amorphous HfO₂ with 6.7 OH per nm²", "r²SCAN+rVV10": -0.79, "rev-vdW-DF2": -0.68, "optB88-vdW": -0.87, "HSE06-D3(BJ)": -0.97, "ωB97M-V": -0.87}, {"member": "amorphous SiO₂ with 4.1 OH per nm²", "r²SCAN+rVV10": -0.63, "rev-vdW-DF2": -0.58, "optB88-vdW": -0.82, "HSE06-D3(BJ)": -0.75, "ωB97M-V": -0.67}, {"member": "amorphous Si₂N₂O with 1.7 NH₂, 3.4 OH and 3.4 NH per nm²", "r²SCAN+rVV10": -0.54, "rev-vdW-DF2": -0.51, "optB88-vdW": -0.67, "HSE06-D3(BJ)": -0.64, "ωB97M-V": -0.57}, {"member": "bare Ge(100), with buckled dimers (p(2×2))", "note": "Scissions were searched for within a row of dimers. One across the trough between two rows is given only if a pose fell that way, and its top might be lower, as one molecule's was by 0.25 eV.", "r²SCAN+rVV10": -0.95, "rev-vdW-DF2": -0.72, "optB88-vdW": -0.78, "HSE06-D3(BJ)": -1.09}, {"member": "bare Si(100), with buckled dimers (p(2×2))", "r²SCAN+rVV10": -1.09, "rev-vdW-DF2": -0.92, "optB88-vdW": -0.97, "HSE06-D3(BJ)": -1.28}, {"member": "bare Si₀.₅Ge₀.₅(100), with buckled dimers (p(2×2))", "r²SCAN+rVV10": -1.12, "rev-vdW-DF2": -0.87, "optB88-vdW": -0.93, "HSE06-D3(BJ)": -1.28}, {"member": "dried amorphous SiO₂, with strained, exposed Si and 1.4 free OH per nm²", "r²SCAN+rVV10": -0.6, "rev-vdW-DF2": -0.53, "optB88-vdW": -0.76, "HSE06-D3(BJ)": -0.73, "ωB97M-V": -0.66}, {"member": "methylated amorphous SiO₂ (a model of SiOCH), with 2.8 Si–CH₃ and 1.4 OH per nm²", "r²SCAN+rVV10": -0.51, "rev-vdW-DF2": -0.48, "optB88-vdW": -0.7, "HSE06-D3(BJ)": -0.65, "ωB97M-V": -0.58}]}, {"quantity": "the energy of the fastest reaction's top, from the reactants, in eV", "methods_and_checks": ["Plane-wave PAW DFT on slabs in the DFT code. Learned potentials proposed the structures, r²SCAN+rVV10 converged them, and any other method is a single point on those. Energies have no zero-point terms. The fastest of the searched reactions is taken for each member, by transition-state theory at 250 °C and 10 Pa, so its sort can change along the series. No rate can exceed the gas's collisions with a site. A star marks what is bound to the surface, and an amorphous face is one small patch, whose sites may not be typical. A product can fall back until its by-product leaves, or until a further step uses it up, which is assumed to take a second. An H atom that splits off an arriving molecule on a metal is assumed not to return. This method's transition states missed our check against measurements: r²SCAN+rVV10 put 18 of 19, mostly of small molecules on silicon and metals, lower against the gas than experiments do, and was off by 0.38 eV on average (76% of their mean size, or 3.7 decades in a rate at 250 °C), and rev-vdW-DF2 by 0.30 eV (59%). A second check judged r²SCAN+rVV10's mean errors by pass marks that we fixed beforehand. Its measurements are mostly of small molecules, and its desorptions mostly of weakly bound ones, near 200 K. The 55 free-energy barriers to desorption from metals were 22% off, mostly too high, which passes, but is no better than guessing one value for all (rev-vdW-DF2 was 30% off, mostly too low, and misses). Without Au and Ag r²SCAN+rVV10's error is 32%, which would miss. The 31 on bare oxides and graphite were 18% off, which passes (rev-vdW-DF2 was 29% off, and misses). The 20 prefactors of desorption were 1.5 decades off, mostly too high, which only just passes, but is no better than guessing one value for all. The 16 free-energy barriers to a first reaction on metals were 26% off, mostly too low, which misses (rev-vdW-DF2 was 26% off, mostly too low, and misses). The 14 free-energy barriers to a layer's decomposition on metals were 51% off, mostly too high, which misses, and is no better than guessing one value for all (rev-vdW-DF2 was 50% off, and misses). The worst was four times too high, in a perfect layer that left its fragments no free site, and 3 more layers gave no value. The 10 chances that a precursor reacts at a collision were 4.2 decades off, too high in 8, which misses, and is no better than guessing one value for all (rev-vdW-DF2 was 4.0 decades off, too high in 8, and misses). About half of those references are our estimates from the dose that saturates a face, whereas the calculation is for its best site. The 12 chances that H₂ or CH₄ reacts at a collision with a metal were 1.6 decades off, too high in 12, which passes (rev-vdW-DF2 was 1.0 decades off, too high in 10, and passes). The 43 full layers' densities were 27% off, which misses. On metals the outcome was right for 42 of 43 molecules that react on heating, and 18 of 27 that leave whole, which misses. Another 5 of its slowest cases hadn't ended. No rate was checked for a precursor of Mo, Ru or Hf, on a native oxide, or for any precursor on a layer. These are calculated steps on ideal slabs, and no forecast of whether or where a film grows, even where the methods agree. A rule that we built on such steps called 22 of 50 published cases of selective deposition rightly (44%), where always saying “no selectivity” gets 25."], "members": [{"member": "Ge(100)-(2×1), with one H on each dimer atom", "note": "Ge–H* + PCl₃ → Ge–Cl* + PHCl₂. Our H-terminated Ge(100) is taken to keep all its H, but a dimer's loss of H₂ costs only 1.3 eV on average in r²SCAN+rVV10. So a hot face has some bare dimers, whose reactions are left out, and can outweigh those that are given.", "r²SCAN+rVV10": 0.81, "rev-vdW-DF2": 0.7, "optB88-vdW": 0.56, "HSE06-D3(BJ)": 0.75}, {"member": "Si(100)-(2×1), with one Cl on each dimer atom", "note": "PCl₃ → PCl₂* + Cl*, opening one of the face's Si–Si bonds.", "r²SCAN+rVV10": 1.96, "rev-vdW-DF2": 1.97, "optB88-vdW": 1.79, "HSE06-D3(BJ)": 1.91}, {"member": "Si(100)-(2×1), with one H on each dimer atom", "note": "Si–H* + PCl₃ → Si–Cl* + PHCl₂. Our H-terminated Si(100) is taken to keep all its H, but a dimer's loss of H₂ costs only 2.2 eV on average in r²SCAN+rVV10. So a hot face has some bare dimers, whose reactions are left out, and can outweigh those that are given.", "r²SCAN+rVV10": 0.93, "rev-vdW-DF2": 0.78, "optB88-vdW": 0.65, "HSE06-D3(BJ)": 0.87}, {"member": "Si(110), with one H on each top Si atom", "note": "Si–H* + PCl₃ → Si–Cl* + PHCl₂.", "r²SCAN+rVV10": 1.61, "rev-vdW-DF2": 1.48, "optB88-vdW": 1.44, "HSE06-D3(BJ)": 1.46, "ωB97M-V": 1.84}, {"member": "Si₀.₅Ge₀.₅(100)-(2×1), with one Cl on each dimer atom", "note": "PCl₃ → PCl₂* + Cl*, opening one of the face's Si–Ge bonds.", "r²SCAN+rVV10": 1.75, "rev-vdW-DF2": 1.53, "optB88-vdW": 1.41, "HSE06-D3(BJ)": 1.76}, {"member": "Si₀.₅Ge₀.₅(100)-(2×1), with one H on each dimer atom", "note": "Ge–H* + PCl₃ → Ge–Cl* + PHCl₂. Another proposed path, which might be lower, came to nothing in DFT. Our H-terminated SiGe(100) is taken to keep all its H, but a dimer's loss of H₂ costs only 1.7 eV on average in r²SCAN+rVV10. So a hot face has some bare dimers, whose reactions are left out, and can outweigh those that are given.", "r²SCAN+rVV10": 0.87, "rev-vdW-DF2": 0.76, "optB88-vdW": 0.64, "HSE06-D3(BJ)": 0.81}, {"member": "amorphous Al₂O₃ with 7.2 OH per nm²", "note": "PCl₃ → PCl₂(HO)* + Cl*, with what it took from the face in brackets. A path with no barrier was found. Its product is a neutral PHOCl₂ with no bond to the face, which could desorb. That wasn't calculated, so its rate isn't that of anything's staying, and leaves out any escape before that product falls back. One of the face's protons moved to, or well towards, another atom under the bound molecule. The binding includes that, and no barrier to it was searched for."}, {"member": "amorphous HfO₂ with 6.7 OH per nm²", "note": "PCl₃ → PCl₂* + Cl*. Its top has no imaginary vibration among the atoms that were moved, so it's very flat, or needs more of the face to move.", "r²SCAN+rVV10": -0.47, "rev-vdW-DF2": -0.32, "optB88-vdW": -0.49, "HSE06-D3(BJ)": -0.55, "ωB97M-V": -0.39}, {"member": "amorphous SiO₂ with 4.1 OH per nm²", "note": "O–H* + PCl₃ → O–PCl₂* + HCl.", "r²SCAN+rVV10": 0.79, "rev-vdW-DF2": 0.73, "optB88-vdW": 0.6, "HSE06-D3(BJ)": 0.89, "ωB97M-V": 0.94}, {"member": "amorphous Si₂N₂O with 1.7 NH₂, 3.4 OH and 3.4 NH per nm²", "note": "N–H* + PCl₃ → N–PCl₂* + HCl. One of its bonds parts where no saddle was located, so its saddle is that of another stage. At its path's end the HCl has given its proton to another atom, so its desorption energy includes its forming again.", "r²SCAN+rVV10": 0.38, "rev-vdW-DF2": 0.37, "optB88-vdW": 0.23, "HSE06-D3(BJ)": 0.37, "ωB97M-V": 0.52}, {"member": "bare Ge(100), with buckled dimers (p(2×2))", "note": "PCl₃ → PCl₂* + Cl*. Scissions were searched for within a row of dimers. One across the trough between two rows is given only if a pose fell that way, and its top might be lower, as one molecule's was by 0.25 eV.", "r²SCAN+rVV10": -0.57, "rev-vdW-DF2": -0.53, "optB88-vdW": -0.63, "HSE06-D3(BJ)": -0.67}, {"member": "bare Si(100), with buckled dimers (p(2×2))", "note": "PCl₃ → PCl₂* + Cl*. A path with no barrier was found."}, {"member": "bare Si₀.₅Ge₀.₅(100), with buckled dimers (p(2×2))", "note": "PCl₃ → PCl₂* + Cl*. A path with no barrier was found."}, {"member": "dried amorphous SiO₂, with strained, exposed Si and 1.4 free OH per nm²", "note": "PCl₃ → PCl₂* + Cl*, opening one of the face's Si–O bonds.", "r²SCAN+rVV10": -0.16, "rev-vdW-DF2": -0.03, "optB88-vdW": -0.15, "HSE06-D3(BJ)": -0.27, "ωB97M-V": -0.03}, {"member": "methylated amorphous SiO₂ (a model of SiOCH), with 2.8 Si–CH₃ and 1.4 OH per nm²", "note": "O–H* + PCl₃ → O–PCl₂* + HCl.", "r²SCAN+rVV10": 0.9, "rev-vdW-DF2": 0.84, "optB88-vdW": 0.68, "HSE06-D3(BJ)": 0.91, "ωB97M-V": 1.01}]}, {"quantity": "the fastest reaction's barrier from the bound molecule, in eV", "methods_and_checks": ["Plane-wave PAW DFT on slabs in the DFT code. Learned potentials proposed the structures, r²SCAN+rVV10 converged them, and any other method is a single point on those. Energies have no zero-point terms. The fastest of the searched reactions is taken for each member, by transition-state theory at 250 °C and 10 Pa, so its sort can change along the series. No rate can exceed the gas's collisions with a site. A star marks what is bound to the surface, and an amorphous face is one small patch, whose sites may not be typical. A product can fall back until its by-product leaves, or until a further step uses it up, which is assumed to take a second. An H atom that splits off an arriving molecule on a metal is assumed not to return. This method's transition states missed our check against measurements: r²SCAN+rVV10 put 18 of 19, mostly of small molecules on silicon and metals, lower against the gas than experiments do, and was off by 0.38 eV on average (76% of their mean size, or 3.7 decades in a rate at 250 °C), and rev-vdW-DF2 by 0.30 eV (59%). A second check judged r²SCAN+rVV10's mean errors by pass marks that we fixed beforehand. Its measurements are mostly of small molecules, and its desorptions mostly of weakly bound ones, near 200 K. The 55 free-energy barriers to desorption from metals were 22% off, mostly too high, which passes, but is no better than guessing one value for all (rev-vdW-DF2 was 30% off, mostly too low, and misses). Without Au and Ag r²SCAN+rVV10's error is 32%, which would miss. The 31 on bare oxides and graphite were 18% off, which passes (rev-vdW-DF2 was 29% off, and misses). The 20 prefactors of desorption were 1.5 decades off, mostly too high, which only just passes, but is no better than guessing one value for all. The 16 free-energy barriers to a first reaction on metals were 26% off, mostly too low, which misses (rev-vdW-DF2 was 26% off, mostly too low, and misses). The 14 free-energy barriers to a layer's decomposition on metals were 51% off, mostly too high, which misses, and is no better than guessing one value for all (rev-vdW-DF2 was 50% off, and misses). The worst was four times too high, in a perfect layer that left its fragments no free site, and 3 more layers gave no value. The 10 chances that a precursor reacts at a collision were 4.2 decades off, too high in 8, which misses, and is no better than guessing one value for all (rev-vdW-DF2 was 4.0 decades off, too high in 8, and misses). About half of those references are our estimates from the dose that saturates a face, whereas the calculation is for its best site. The 12 chances that H₂ or CH₄ reacts at a collision with a metal were 1.6 decades off, too high in 12, which passes (rev-vdW-DF2 was 1.0 decades off, too high in 10, and passes). The 43 full layers' densities were 27% off, which misses. On metals the outcome was right for 42 of 43 molecules that react on heating, and 18 of 27 that leave whole, which misses. Another 5 of its slowest cases hadn't ended. No rate was checked for a precursor of Mo, Ru or Hf, on a native oxide, or for any precursor on a layer. These are calculated steps on ideal slabs, and no forecast of whether or where a film grows, even where the methods agree. A rule that we built on such steps called 22 of 50 published cases of selective deposition rightly (44%), where always saying “no selectivity” gets 25."], "members": [{"member": "Ge(100)-(2×1), with one H on each dimer atom", "note": "Ge–H* + PCl₃ → Ge–Cl* + PHCl₂. Our H-terminated Ge(100) is taken to keep all its H, but a dimer's loss of H₂ costs only 1.3 eV on average in r²SCAN+rVV10. So a hot face has some bare dimers, whose reactions are left out, and can outweigh those that are given.", "r²SCAN+rVV10": 1.14, "optB88-vdW": 0.97, "HSE06-D3(BJ)": 1.23}, {"member": "Si(100)-(2×1), with one Cl on each dimer atom", "note": "PCl₃ → PCl₂* + Cl*, opening one of the face's Si–Si bonds.", "r²SCAN+rVV10": 2.25, "rev-vdW-DF2": 2.24, "optB88-vdW": 2.19, "HSE06-D3(BJ)": 2.27}, {"member": "Si(100)-(2×1), with one H on each dimer atom", "note": "Si–H* + PCl₃ → Si–Cl* + PHCl₂. Our H-terminated Si(100) is taken to keep all its H, but a dimer's loss of H₂ costs only 2.2 eV on average in r²SCAN+rVV10. So a hot face has some bare dimers, whose reactions are left out, and can outweigh those that are given.", "r²SCAN+rVV10": 1.25, "rev-vdW-DF2": 1.1, "optB88-vdW": 1.08, "HSE06-D3(BJ)": 1.34}, {"member": "Si(110), with one H on each top Si atom", "note": "Si–H* + PCl₃ → Si–Cl* + PHCl₂.", "r²SCAN+rVV10": 1.91, "rev-vdW-DF2": 1.78, "optB88-vdW": 1.84, "HSE06-D3(BJ)": 1.88, "ωB97M-V": 2.2}, {"member": "Si₀.₅Ge₀.₅(100)-(2×1), with one Cl on each dimer atom", "note": "PCl₃ → PCl₂* + Cl*, opening one of the face's Si–Ge bonds.", "r²SCAN+rVV10": 2.06, "rev-vdW-DF2": 1.81, "optB88-vdW": 1.81, "HSE06-D3(BJ)": 2.15}, {"member": "Si₀.₅Ge₀.₅(100)-(2×1), with one H on each dimer atom", "note": "Ge–H* + PCl₃ → Ge–Cl* + PHCl₂. Another proposed path, which might be lower, came to nothing in DFT. Our H-terminated SiGe(100) is taken to keep all its H, but a dimer's loss of H₂ costs only 1.7 eV on average in r²SCAN+rVV10. So a hot face has some bare dimers, whose reactions are left out, and can outweigh those that are given.", "r²SCAN+rVV10": 1.2, "rev-vdW-DF2": 1.08, "optB88-vdW": 1.07, "HSE06-D3(BJ)": 1.3}, {"member": "amorphous HfO₂ with 6.7 OH per nm²", "note": "PCl₃ → PCl₂* + Cl*. Its top has no imaginary vibration among the atoms that were moved, so it's very flat, or needs more of the face to move.", "r²SCAN+rVV10": 0.32, "rev-vdW-DF2": 0.36, "optB88-vdW": 0.39, "HSE06-D3(BJ)": 0.41, "ωB97M-V": 0.48}, {"member": "amorphous SiO₂ with 4.1 OH per nm²", "note": "O–H* + PCl₃ → O–PCl₂* + HCl.", "r²SCAN+rVV10": 1.42, "rev-vdW-DF2": 1.31, "optB88-vdW": 1.42, "HSE06-D3(BJ)": 1.64, "ωB97M-V": 1.61}, {"member": "amorphous Si₂N₂O with 1.7 NH₂, 3.4 OH and 3.4 NH per nm²", "note": "N–H* + PCl₃ → N–PCl₂* + HCl. One of its bonds parts where no saddle was located, so its saddle is that of another stage. At its path's end the HCl has given its proton to another atom, so its desorption energy includes its forming again.", "r²SCAN+rVV10": 0.92, "rev-vdW-DF2": 0.88, "optB88-vdW": 0.9, "HSE06-D3(BJ)": 1.02, "ωB97M-V": 1.1}, {"member": "bare Ge(100), with buckled dimers (p(2×2))", "note": "PCl₃ → PCl₂* + Cl*. Scissions were searched for within a row of dimers. One across the trough between two rows is given only if a pose fell that way, and its top might be lower, as one molecule's was by 0.25 eV.", "r²SCAN+rVV10": 0.38, "rev-vdW-DF2": 0.18, "optB88-vdW": 0.16, "HSE06-D3(BJ)": 0.42}, {"member": "dried amorphous SiO₂, with strained, exposed Si and 1.4 free OH per nm²", "note": "PCl₃ → PCl₂* + Cl*, opening one of the face's Si–O bonds.", "r²SCAN+rVV10": 0.43, "rev-vdW-DF2": 0.5, "optB88-vdW": 0.61, "HSE06-D3(BJ)": 0.45, "ωB97M-V": 0.64}, {"member": "methylated amorphous SiO₂ (a model of SiOCH), with 2.8 Si–CH₃ and 1.4 OH per nm²", "note": "O–H* + PCl₃ → O–PCl₂* + HCl.", "r²SCAN+rVV10": 1.41, "rev-vdW-DF2": 1.32, "optB88-vdW": 1.38, "HSE06-D3(BJ)": 1.57, "ωB97M-V": 1.59}]}, {"quantity": "the fastest reaction's effective free-energy barrier G at 250 °C and 10 Pa, in eV, such that its rate for a site is (kT/h) exp(−G/kT)"}]}